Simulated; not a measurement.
{"formula": "ZnNbF6", "space_group": "P312", "property": "altermagnetism and spin splitting", "method": {"name": "r²SCAN", "program": "dft", "known_error": "Its classing of a given order agreed with a second analysis for all 137 antiferromagnets in our tests, so it is as sure as the calculated order and structure."}, "notes": ["These values belong to the calculated collinear order, which may well not be the real one, and another order would have others.", "In the calculated order, spins are opposed in half of the Nb–Nb pairs at 4.82 Å and in 2/3 at 4.98 Å. The real crystal's pattern can be another.", "The remaining notes are on the crystal's structure and ground state.", "r²SCAN can choose the wrong magnetic order, or give one to a crystal that really has none."], "caution": "The crystal's structure or ground state is in some doubt; see the notes after the results.", "structure": {"cell": {"a": 4.984, "c": 4.822}, "sites": [["Zn", "1a", 0, 0, 0], ["Nb", "1d", "1/3", "2/3", 0.5], ["F", "6l", 0.027, 0.3389, 0.2513]], "relaxed_in": "r²SCAN", "starting_structure": "a calculated one from the Alexandria database"}, "values": {"is_altermagnet": false, "largest_spin_moment_within_a_sphere_μB": 0.48}, "ground_state": {"method": "r²SCAN", "program": "dft", "energy_above_hull_meV_per_atom": 29, "magnetic_order": "antiferromagnetic", "kind_of_order_is_decided_in_this_method": false}, "notes_on_the_results": {"notes": ["It isn't an altermagnet, since a translation takes one spin's atoms to the other's, which makes the two spins' bands the same at every k-point. None of the orders that were searched is one.", "The remaining notes are on the crystal's structure and ground state.", "The magnetic order is undecided, since the lowest states are too close to rank with confidence.", "The gap depends on the order: in r²SCAN and on the same k-points, another state, with a net moment of 1.0 μB per formula unit, has a gap that is 0.17 eV narrower.", "In its magnetic order, a distortion strains the crystal by up to 3.0% and shifts atoms by up to 0.07 Å, which is averaged out in the structure that is given.", "Without a U, the gap in r²SCAN of a compound with moments on an open d shell can be several times too narrow."]}}